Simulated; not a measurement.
{"formula": "Cr3(PO4)2", "space_group": "P-1", "property": "altermagnetism and spin splitting", "method": {"name": "r²SCAN+U (U = 1 eV on Cr)", "program": "dft", "known_error": "Its classing of a given order agreed with a second analysis for all 137 antiferromagnets in our tests, so it is as sure as the calculated order and structure."}, "notes": ["The remaining notes are on the crystal's structure and ground state.", "In our tests on oxides, the gap in r²SCAN with a U missed measured ones by 0.5 eV on average, and was about as often too wide as too narrow.", "r²SCAN+U can choose the wrong magnetic order, or give one to a crystal that really has none."], "structure": {"cell": {"a": 4.929, "b": 5.5, "c": 6.355, "alpha": 74.17, "beta": 87.67, "gamma": 69.36}, "sites": [["Cr", "1a", 0, 0, 0], ["Cr", "2i", 0.273, 0.2164, 0.3205], ["P", "2i", 0.3615, 0.3393, 0.7826], ["O", "2i", 0.1626, 0.6214, 0.6638], ["O", "2i", 0.2336, 0.2309, 0.0019], ["O", "2i", 0.3332, 0.6674, 0.1704], ["O", "2i", 0.3714, 0.1385, 0.6459]], "relaxed_in": "r²SCAN+U (U = 1 eV on Cr)", "starting_structure": "a calculated one from the Open Quantum Materials Database"}, "values": {"is_altermagnet": false, "largest_spin_moment_within_a_sphere_μB": 3.1}, "ground_state": {"method": "r²SCAN+U", "program": "dft", "energy_above_hull_meV_per_atom": 40, "magnetic_order": "antiferromagnetic"}, "notes_on_the_results": {"notes": ["In the calculated order, spins are opposed in all of the Cr2–Cr2 pairs at 3.09 Å and in all of the Cr1–Cr2 pairs at 3.17 Å. An element's sites are numbered as they come in the structure. The real crystal's pattern can be another.", "It isn't an altermagnet, since a translation takes one spin's atoms to the other's, which makes the two spins' bands the same at every k-point. None of the orders that were searched is one."]}}